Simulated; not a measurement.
{"formula": "C11H13NO3S", "space_group": "P-1", "property": "effective masses", "method": {"name": "r²SCAN+rVV10 without spin–orbit coupling or phonons, as the bare bands' conductivity masses, averaged over each edge's carriers at 300 K", "program": "The DFT code and BoltzTraP2 26.3.1"}, "notes": ["A carrier's mass is the harmonic mean over directions.", "The distance to the next band is the least at one k-point, among the states within 0.1 eV of the edge.", "A density-of-states mass gives the effective density of states at 300 K, and can lie under the conductivity mass where a band isn't parabolic.", "Values are capped at 50 mₑ. A heavier mass is only rough, and the interpolation's noise can make it far too light.", "Coordinates of k are in the reciprocal axes of the conventional cell.", "The remaining notes are on the crystal's structure and ground state.", "In a crystal of molecules, the gap in r²SCAN+rVV10 was typically 35 to 45% narrower than by G₀W₀ in our tests."], "values": {"electron_mass_mₑ": 9.5, "electron_masses_by_direction_mₑ": {"at 6° from a": 3.8, "at 7° from the normal to the ac plane": 23, "at 2° from the normal to the ab plane": "over 50"}, "electron_density_of_states_mass_mₑ": 7.6, "effective_density_of_conduction_states_at_300_K_per_cm3": 5.3e+20, "conduction_bottom_at": "zone-boundary point k = (0.5, 0, 0.5)", "distance_to_the_next_conduction_band_eV": 0.18, "hole_mass_mₑ": "over 50", "hole_masses_by_direction_mₑ": {"at 13° from b": 37, "at 18° from [10−1]": "over 50", "at 10° from [1−11]": "over 50"}, "hole_density_of_states_mass_mₑ": 17, "effective_density_of_valence_states_at_300_K_per_cm3": 1.7e+21, "valence_top_at": "zone-boundary point k = (0, 0, 0.5)", "distance_to_the_next_valence_band_eV": 0.04}, "structure": {"cell": {"a": 7.654, "b": 8.007, "c": 9.429, "alpha": 87.5, "beta": 84.93, "gamma": 63.02}, "sites": [["C", "2i", 0.0511, 0.1926, 0.0558], ["C", "2i", 0.1303, 0.0693, 0.1851], ["C", "2i", 0.1954, 0.3463, 0.7082], ["C", "2i", 0.196, 0.1872, 0.653], ["C", "2i", 0.229, 0.4685, 0.6156], ["C", "2i", 0.2362, 0.1471, 0.5089], ["C", "2i", 0.2667, 0.4338, 0.4689], ["C", "2i", 0.2763, 0.2675, 0.4143], ["C", "2i", 0.2914, 0.5768, 0.3796], ["C", "2i", 0.3216, 0.5469, 0.2194], ["C", "2i", 0.3316, 0.0464, 0.216], ["H", "2i", 0.0414, 0.3317, 0.0692], ["H", "2i", 0.0271, 0.1237, 0.2791], ["H", "2i", 0.0952, 0.7902, 0.9607], ["H", "2i", 0.1489, 0.1296, 0.9608], ["H", "2i", 0.1452, 0.9295, 0.1669], ["H", "2i", 0.1688, 0.0886, 0.7224], ["H", "2i", 0.1722, 0.3722, 0.8217], ["H", "2i", 0.1783, 0.5991, 0.1756], ["H", "2i", 0.2288, 0.5944, 0.6532], ["H", "2i", 0.237, 0.0208, 0.4721], ["H", "2i", 0.4002, 0.9352, 0.2934], ["H", "2i", 0.4032, 0.6182, 0.1686], ["H", "2i", 0.4291, 0.0079, 0.1189], ["O", "2i", 0.2812, 0.7208, 0.426], ["O", "2i", 0.352, 0.7618, 0.7778], ["O", "2i", 0.4391, 0.2842, 0.0249], ["N", "2i", 0.3203, 0.2228, 0.2687], ["S", "2i", 0.4542, 0.3092, 0.173]], "relaxed_in": "r²SCAN+rVV10", "starting_structure": "a measured one from the Crystallography Open Database"}, "ground_state": {"method": "r²SCAN+rVV10", "program": "dft", "energy_above_hull_meV_per_atom": 207, "magnetic_order": "none"}, "notes_on_the_results": {"notes": ["Electrons, whose edge lies at the zone-boundary point k = (0.5, 0, 0.5): 3.76 mₑ at 6° from a, 23.1 at 7° from the normal to the ac plane and 140 at 2° from the normal to the ab plane, with a harmonic mean of 9.49. Their density-of-states mass, with all bands and valleys, is 7.63 mₑ. At the edge's own wavevector, the next band lies 0.37 eV higher. Among the states within 0.1 eV of the edge, that vertical distance falls to about 0.18 eV.", "Holes, whose edge lies at the zone-boundary point k = (0, 0, 0.5): 36.8 mₑ at 13° from b, 54 at 18° from [10−1] and 74 at 10° from [1−11], with a harmonic mean of 51. Their density-of-states mass, with all bands and valleys, is 16.9 mₑ. At the edge's own wavevector, the next band lies 0.11 eV lower. Among the states within 0.1 eV of the edge, that vertical distance falls to about 0.04 eV.", "The remaining notes are on the crystal's structure and ground state.", "Its volume ends 7% smaller than in the measured structure from which it began. The calculation leaves out thermal and zero-point expansion."], "on_the_method": {"known_error": "We have no test on crystals of molecules or on bands as narrow as its electrons' and holes', whose masses depend strongly on the functional, and whose real carriers often hop as small polarons."}}, "run_times": {"this_property": ["r²SCAN+rVV10 single point with band energies, 4 runs (58 atoms, 3×3×3 k-mesh): from 18 s (bands at 61 k-points) to 70 s (bands at 281 k-points) on 16 vCPUs (AMD EPYC), summing to 3.4 min.", "BoltzTraP2, band interpolation and Boltzmann transport (58 atoms, 4 bands, 302 irreducible k-points): 3 s on 4 vCPUs (AMD EPYC).", "Together these used 54 vCPU-minutes."]}}